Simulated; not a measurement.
{"material": "amorphous Si₀.₇Al₀.₃O₁.₅₉N₀.₁₈ on GaN", "family": "amorphous insulators on GaN and silicon carbide", "design": {"channel": "GaN", "host": "Si", "guest": "Al", "share": 0.3, "nitrogen": 0.1}, "what": "one cell of amorphous Si₀.₇Al₀.₃O₁.₅₉N₀.₁₈", "formula": "Al13N7O69Si30", "method": "Quenched from the melt with the learned potential PET-MAD, which also gave the vibrations, and relaxed with its cell in r²SCAN (our DFT code). The gap with vibrations is from one snapshot, so its difference from the gap at rest is noisy. A gap is at Γ. It passes over one filled level for every 20 anions, and up to as many empty ones that are spread over fewer than ten atoms. The optical permittivity is from r²SCAN in VASP.", "check_against_measurements": {"summary": "Barriers for holes were compared with 18 photoemission values from three groups, mostly of simple oxides on GaN. A change of insulator within one group's values was 0.63 eV off, against 1.03 eV for predicting no change, but among the metal oxides alone it was hardly better than predicting no change. Barriers for electrons failed the same check (1.6 eV off, no better than no change), and oxynitrides, the interface's own dipole and the other properties are unchecked.", "properties": {"barrier for holes": {"bar": "missed, with an error in a change of 0.63 eV, where 0.5 was allowed and predicting no change gives 1.03", "least_change_taken_as_resolved": "0.65 eV"}}, "failed": {"barrier for electrons": "an error in a change of 1.63 eV, against a bar of 0.50 and 1.60 for predicting no change"}}, "known_limit": "Against 12 measured cases on GaN and SiC, ten of this method's conduction edges were within about 0.8 eV, as often high as low. MgO's was about 3 eV too low, and that of an oxide of Al and Ti 1.5 eV too high. So a change in the barrier for electrons between insulators was no better than predicting none.", "caveats": ["By our own rule, a cell is partly crystallised if its cations' strongest Bragg peak is over half a perfect crystal's. Glassy ones have 0.15 to 0.4 of it, and some lie between.", "The hybrid's gaps of these glasses can miss those of real films by about 2 eV either way. Silica's is 9.9 eV against a measured 8.9 (Afanas'ev and Stesmans, 2000), and MgO's barriers on GaN are 2.3 eV for holes and 0.1 for electrons, against a measured 1.2 and 2.8 (Supardan and colleagues, 2019)."], "quench_ps": 13.8, "partly_crystallised": false, "density_g_cm3": 2.475, "optical_permittivity_zz": 2.404, "gap_ev": {"r2scan": 4.584, "hse06": 5.549, "dielectric_dependent_pbe0": 7.858, "dielectric_dependent_pbe0_with_vibrations": 7.948}, "cations": {"Al": {"anions_around": 4.077, "median_bond_angstrom": 1.802}, "Si": {"anions_around": 4.033, "median_bond_angstrom": 1.63}}, "largest_force_left_ev_angstrom": 0.045, "structure_from_learned_potential": {"lattice_angstrom": [[11.724, 0.0, 0.0], [0.0, 11.724, 0.0], [0.0, 0.0, 11.724]], "sites_fractional": [["O", 0.543, 0.6689, 0.3393], ["O", 0.9525, 0.1248, 0.7021], ["O", 0.8545, 0.5138, 0.6109], ["O", 0.3178, 0.3648, 0.5439], ["Si", 0.5495, 0.9476, 0.7202], ["Si", 0.9878, 0.7867, 0.6376], ["Al", 0.593, 0.185, 0.5957], ["Si", 0.9508, 0.2182, 0.0321], ["O", 0.4038, 0.3914, 0.3333], ["O", 0.2196, 0.5201, 0.795], ["O", 0.4377, 0.8283, 0.2259], ["Si", 0.7885, 0.026, 0.1307], ["O", 0.9797, 0.8307, 0.3508], ["O", 0.0528, 0.7636, 0.9626], ["Al", 0.3365, 0.605, 0.7994], ["Si", 0.3671, 0.8642, 0.1155], ["Al", 0.238, 0.2526, 0.5897], ["O", 0.24, 0.2959, 0.7458], ["O", 0.057, 0.4933, 0.5251], ["Al", 0.3616, 0.9952, 0.6264], ["O", 0.4262, 0.8152, 0.991], ["Si", 0.1402, 0.206, 0.1879], ["O", 0.8099, 0.0805, 0.8551], ["Si", 0.516, 0.3964, 0.756], ["O", 0.5777, 0.4561, 0.0881], ["O", 0.1326, 0.2034, 0.5046], ["Si", 0.3853, 0.3073, 0.2235], ["O", 0.9652, 0.4932, 0.9889], ["O", 0.325, 0.6363, 0.2819], ["O", 0.9127, 0.3095, 0.5744], ["O", 0.9802, 0.9422, 0.8736], ["O", 0.855, 0.3051, 0.982], ["O", 0.8433, 0.4233, 0.7951], ["Si", 0.5879, 0.5659, 0.4213], ["O", 0.4207, 0.4891, 0.7038], ["O", 0.9714, 0.7365, 0.766], ["O", 0.0103, 0.1589, 0.919], ["O", 0.8871, 0.1179, 0.1002], ["O", 0.1845, 0.1196, 0.0857], ["Si", 0.445, 0.6889, 0.2482], ["Si", 0.631, 0.2206, 0.1639], ["Si", 0.509, 0.3593, 0.0245], ["O", 0.4674, 0.6424, 0.1195], ["Si", 0.7459, 0.6344, 0.0253], ["N", 0.1321, 0.5489, 0.1021], ["O", 0.6797, 0.6235, 0.5052], ["O", 0.7299, 0.3139, 0.1864], ["O", 0.7442, 0.951, 0.0213], ["Si", 0.9598, 0.8629, 0.2149], ["N", 0.5171, 0.2432, 0.2525], ["Si", 0.0596, 0.1152, 0.428], ["Si", 0.7372, 0.97, 0.8869], ["Si", 0.9455, 0.0743, 0.8307], ["O", 0.7288, 0.63, 0.7509], ["O", 0.368, 0.0009, 0.0973], ["O", 0.0699, 0.1486, 0.2924], ["O", 0.6361, 0.711, 0.9895], ["O", 0.5529, 0.27, 0.4836], ["Si", 0.9881, 0.6926, 0.3224], ["Al", 0.1978, 0.6373, 0.21], ["O", 0.4943, 0.2612, 0.7158], ["Si", 0.0876, 0.4252, 0.047], ["O", 0.3846, 0.3465, 0.0888], ["Si", 0.1617, 0.4002, 0.8001], ["O", 0.0325, 0.9194, 0.6376], ["O", 0.2563, 0.2581, 0.2408], ["O", 0.6147, 0.993, 0.8338], ["O", 0.8382, 0.9294, 0.2142], ["O", 0.6795, 0.0915, 0.18], ["Si", 0.8512, 0.4306, 0.9316], ["O", 0.4873, 0.5185, 0.503], ["N", 0.9778, 0.7186, 0.1804], ["O", 0.6413, 0.4283, 0.7092], ["Si", 0.1322, 0.8921, 0.5366], ["Al", 0.7402, 0.7684, 0.7058], ["O", 0.7413, 0.1669, 0.6099], ["O", 0.1093, 0.9865, 0.4376], ["Al", 0.8231, 0.6315, 0.5102], ["O", 0.2409, 0.7978, 0.1207], ["O", 0.3394, 0.1432, 0.9108], ["N", 0.4132, 0.9354, 0.7571], ["O", 0.142, 0.3697, 0.9322], ["O", 0.5775, 0.2375, 0.0339], ["Si", 0.9362, 0.804, 0.8824], ["Al", 0.1461, 0.6102, 0.4965], ["O", 0.4547, 0.6156, 0.8905], ["Si", 0.9755, 0.4253, 0.6085], ["Al", 0.683, 0.4581, 0.1961], ["Al", 0.1309, 0.8682, 0.0364], ["Al", 0.3591, 0.2009, 0.777], ["O", 0.7954, 0.851, 0.8281], ["N", 0.0474, 0.2975, 0.1146], ["O", 0.1169, 0.6359, 0.3429], ["Si", 0.3702, 0.4878, 0.5637], ["Al", 0.005, 0.6409, 0.0499], ["O", 0.0468, 0.9343, 0.1365], ["O", 0.2778, 0.7376, 0.8054], ["Si", 0.7583, 0.5023, 0.7198], ["O", 0.8977, 0.6173, 0.3885], ["N", 0.0893, 0.7472, 0.5435], ["O", 0.2805, 0.5886, 0.5531], ["O", 0.0467, 0.3995, 0.7243], ["O", 0.3159, 0.1342, 0.646], ["Al", 0.3355, 0.8566, 0.8588], ["Si", 0.5353, 0.3398, 0.3658], ["O", 0.7461, 0.5145, 0.9535], ["O", 0.528, 0.0447, 0.6144], ["O", 0.8517, 0.7601, 0.5942], ["Si", 0.8781, 0.1759, 0.5926], ["O", 0.9283, 0.116, 0.4767], ["O", 0.4866, 0.3853, 0.8892], ["Si", 0.4999, 0.6866, 0.995], ["Si", 0.2825, 0.066, 0.0068], ["O", 0.2296, 0.9461, 0.943], ["O", 0.2659, 0.9083, 0.5608], ["O", 0.863, 0.7041, 0.9758], ["O", 0.6215, 0.8435, 0.6693], ["O", 0.7549, 0.5888, 0.1541], ["N", 0.628, 0.4519, 0.3435]]}, "structure_after_r2scan": {"lattice_angstrom": [[11.769, -0.104, 0.034], [-0.104, 11.505, 0.259], [0.034, 0.259, 11.877]], "sites_fractional": [["O", 0.5454, 0.673, 0.3403], ["O", 0.951, 0.1249, 0.7004], ["O", 0.8603, 0.5197, 0.6169], ["O", 0.3162, 0.3726, 0.5483], ["Si", 0.5467, 0.9475, 0.7224], ["Si", 0.9893, 0.7874, 0.6429], ["Al", 0.5931, 0.186, 0.5945], ["Si", 0.9512, 0.2156, 0.0304], ["O", 0.4009, 0.3864, 0.3273], ["O", 0.2217, 0.5181, 0.7719], ["O", 0.437, 0.8281, 0.2233], ["Si", 0.7823, 0.019, 0.1276], ["O", 0.9836, 0.8325, 0.3439], ["O", 0.0536, 0.7614, 0.9627], ["Al", 0.3354, 0.6041, 0.8024], ["Si", 0.366, 0.8622, 0.1139], ["Al", 0.2336, 0.2552, 0.5869], ["O", 0.2308, 0.2898, 0.7434], ["O", 0.0665, 0.4922, 0.5334], ["Al", 0.3642, 0.9967, 0.6246], ["O", 0.4224, 0.8131, 0.9923], ["Si", 0.1401, 0.2012, 0.1854], ["O", 0.8097, 0.0864, 0.8576], ["Si", 0.5188, 0.3958, 0.7533], ["O", 0.5799, 0.4566, 0.0828], ["O", 0.1317, 0.2095, 0.4982], ["Si", 0.3865, 0.3022, 0.2205], ["O", 0.969, 0.4956, 0.987], ["O", 0.3275, 0.6288, 0.2814], ["O", 0.9106, 0.3138, 0.5744], ["O", 0.9797, 0.9451, 0.8747], ["O", 0.8544, 0.3051, 0.9875], ["O", 0.8382, 0.423, 0.8013], ["Si", 0.5921, 0.5648, 0.4192], ["O", 0.4262, 0.4944, 0.7043], ["O", 0.9666, 0.7356, 0.7713], ["O", 0.0094, 0.1652, 0.9156], ["O", 0.8856, 0.1098, 0.0963], ["O", 0.1835, 0.1168, 0.0847], ["Si", 0.4473, 0.6867, 0.25], ["Si", 0.6317, 0.2167, 0.1677], ["Si", 0.5137, 0.3566, 0.0218], ["O", 0.4746, 0.6409, 0.1254], ["Si", 0.743, 0.6387, 0.0249], ["N", 0.1332, 0.5471, 0.1063], ["O", 0.6851, 0.6209, 0.5002], ["O", 0.7289, 0.3137, 0.1884], ["O", 0.7326, 0.951, 0.0194], ["Si", 0.957, 0.8588, 0.2094], ["N", 0.517, 0.2393, 0.2536], ["Si", 0.0587, 0.1175, 0.4282], ["Si", 0.7342, 0.9721, 0.8857], ["Si", 0.9441, 0.0795, 0.8311], ["O", 0.7271, 0.6301, 0.7496], ["O", 0.3676, 0.0016, 0.0933], ["O", 0.0674, 0.1453, 0.2915], ["O", 0.6326, 0.7114, 0.982], ["O", 0.5467, 0.2679, 0.4823], ["Si", 0.9934, 0.6916, 0.3244], ["Al", 0.2008, 0.6357, 0.2113], ["O", 0.4913, 0.261, 0.714], ["Si", 0.0915, 0.4261, 0.0445], ["O", 0.3889, 0.342, 0.0855], ["Si", 0.1596, 0.3981, 0.7959], ["O", 0.0419, 0.9201, 0.6447], ["O", 0.2569, 0.2511, 0.2362], ["O", 0.6147, 0.9971, 0.829], ["O", 0.832, 0.9153, 0.2067], ["O", 0.6801, 0.0854, 0.1844], ["Si", 0.8522, 0.4335, 0.9346], ["O", 0.4912, 0.5154, 0.502], ["N", 0.978, 0.7126, 0.1831], ["O", 0.6444, 0.4252, 0.7024], ["Si", 0.1368, 0.8928, 0.5422], ["Al", 0.7409, 0.7739, 0.7086], ["O", 0.7402, 0.1647, 0.608], ["O", 0.1099, 0.9883, 0.4425], ["Al", 0.8263, 0.6394, 0.5133], ["O", 0.2385, 0.7937, 0.1232], ["O", 0.3379, 0.1484, 0.9084], ["N", 0.4106, 0.9387, 0.76], ["O", 0.1495, 0.3794, 0.9308], ["O", 0.5808, 0.2337, 0.038], ["Si", 0.9362, 0.8051, 0.8846], ["Al", 0.1515, 0.6147, 0.4992], ["O", 0.4453, 0.6097, 0.901], ["Si", 0.9764, 0.4271, 0.6133], ["Al", 0.6798, 0.4582, 0.1942], ["Al", 0.1294, 0.8653, 0.037], ["Al", 0.3542, 0.1981, 0.7705], ["O", 0.7943, 0.8559, 0.8272], ["N", 0.0487, 0.2934, 0.1101], ["O", 0.1225, 0.6398, 0.3455], ["Si", 0.3734, 0.4958, 0.566], ["Al", 0.0058, 0.638, 0.0556], ["O", 0.0426, 0.9337, 0.1282], ["O", 0.2734, 0.7355, 0.8137], ["Si", 0.7593, 0.5026, 0.7201], ["O", 0.9045, 0.6164, 0.3979], ["N", 0.0875, 0.7473, 0.5485], ["O", 0.2897, 0.6014, 0.5469], ["O", 0.0382, 0.3957, 0.7326], ["O", 0.3122, 0.1348, 0.6421], ["Al", 0.3309, 0.8568, 0.8624], ["Si", 0.5311, 0.3374, 0.3631], ["O", 0.7512, 0.5193, 0.957], ["O", 0.5255, 0.0446, 0.6124], ["O", 0.8529, 0.7674, 0.5975], ["Si", 0.8769, 0.1764, 0.5911], ["O", 0.9281, 0.1181, 0.4786], ["O", 0.4976, 0.3833, 0.8865], ["Si", 0.4972, 0.6834, 0.9979], ["Si", 0.2808, 0.068, 0.0055], ["O", 0.2285, 0.9466, 0.9443], ["O", 0.271, 0.907, 0.5606], ["O", 0.861, 0.7127, 0.9802], ["O", 0.6179, 0.8427, 0.6751], ["O", 0.75, 0.5937, 0.1537], ["N", 0.6248, 0.4521, 0.3398]]}, "run_times": ["r²SCAN and HSE06 on the channel's crystal in our DFT code (4 atoms): 11 s on 16 vCPUs (Intel Xeon).", "melt, quench and vibrations of the glass with PET-MAD, 6 runs (119 atoms): 1,341 to 2,160 s each on 4 vCPUs (AMD EPYC, Intel Xeon).", "r²SCAN relaxation of the glass in our DFT code, 6 runs (119 atoms): 107 to 405 s each on 16 vCPUs (AMD EPYC, Intel Xeon).", "levels of the glass in our DFT code, once with HSE06 and twice with dielectric-dependent PBE0, 6 runs (119 atoms): 224 to 442 s each on 16 vCPUs (AMD EPYC, Intel Xeon).", "melt and quench of the insulator on the channel with PET-MAD, 10 runs (303 atoms): 1,388 to 3,026 s each on 16 vCPUs (AMD EPYC).", "r²SCAN relaxation of the stack in our DFT code, 10 runs (393 atoms): 323 to 1,605 s each on 16 vCPUs (Intel Xeon)."]}